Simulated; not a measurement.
{"formula": "YCu8Ag3", "space_group": "R3m", "property": "optical response and colour of a metal", "method": {"name": "r²SCAN", "program": "dft", "known_error": "In our tests on 21 metals, its reflectance near 633 nm missed the measured one by 4 percentage points in the median, but by 19 to 28 in copper, TiN and AuAl₂, and in an earlier test by 38 in VN."}, "notes": ["The spectrum is that of independent particles, without local fields or spin–orbit coupling. The free electrons' damping isn't calculated, but taken as 0.1 eV. The transitions between bands are smeared by 0.1 eV, and their lifetimes, which would smooth peaks and dips, are left out.", "A reflectance is a flat surface's at normal incidence, and the colour is that of its mirror reflection in daylight. They and ε are means over polarisations. The film is free-standing and has that mean ε, and the sunlight is AM1.5G. The sphere is far smaller than the wavelength, and a value for a range is a mean over photon energy.", "r²SCAN puts the filled d bands of Cu and Ag too high, so any transitions from them begin too low, in a true metal by some tenths of an eV.", "The lowest plasmon is taken as the first energy at which ε₁ rises through zero with an ε₂ under 2, or under 5 if that zero is sharp."], "structure": {"cell": {"a": 4.94, "c": 24.263}, "sites": [["Y", "3a", 0, 0, 0], ["Cu", "3a", 0, 0, 0.1872], ["Cu", "3a", 0, 0, 0.6882], ["Cu", "9b", 0.1656, 0.8344, 0.7726], ["Cu", "9b", 0.1675, 0.8325, 0.2682], ["Ag", "3a", 0, 0, 0.3816], ["Ag", "3a", 0, 0, 0.5005], ["Ag", "3a", 0, 0, 0.873]], "relaxed_in": "r²SCAN", "starting_structure": "a calculated one from the Alexandria database"}, "values": {"unscreened_plasma_energy_of_free_electrons_eV": 3.9, "least_unscreened_plasma_energy_over_polarisations_eV": 3.73, "polarisation_of_plasmon_and_onset": "along c", "lowest_plasmon_eV": null, "interband_onset_eV": null, "reflectance_percent": {"450 nm": 56, "550 nm": 58, "633 nm": 65, "650 nm": 67}, "permittivity_at_633_nm": {"ε1": -9.0, "ε2": 12}, "interband_ε2": {"0.5 eV": 117, "0.75 eV": 91, "1 eV": 46, "1.25 eV": 29, "1.5 eV": 21, "2 eV": 12, "3 eV": 10, "5 eV": 4.8}, "plasmonic_quality_−ε1/ε2_at_633_nm": 0.75, "colour_CIELAB": {"L*": 81, "a*": 3, "b*": 2, "C*": 3}, "sunlight_absorbed_by_an_opaque_piece_percent": 30, "daylight_through_a_10_nm_film_percent": 31, "width_of_hyperbolic_range_eV": 0.0, "absorption_of_a_small_sphere_in_water_um2_per_um3": {"400 to 700 nm": 21, "700 to 1350 nm": 3.5}, "mean_interband_ε2_from_800_to_2500_nm": 56}, "ground_state": {"method": "r²SCAN", "program": "dft", "energy_above_hull_meV_per_atom": 50, "magnetic_order": "none"}, "notes_on_the_results": {"notes": ["The free electrons' plasma energy is 3.90 eV (3.7 across c and 4.2 along c). The plasmon is given for light polarised along c, where the crystal conducts best. That polarisation's ε₁ first rises through zero at 8.24 eV, but with an ε₂ of 2.2 that is too damped to count as a plasmon. With such a loss a zero counts only if its width is under a fifth of its energy, and this one's width is more than that energy. That polarisation has no plasmon up to 23 eV.", "For light polarised along c, the ε₂ of the transitions between bands is already over 1 at 0.3 eV, the lowest energy that is looked at, so no onset is given.", "At 633 nm, depending on the polarisation, it reflects 62% across c and 69% along c, a contrast of 7 points.", "The absorption of a small sphere of it in water has no strong, clear peak between 0.5 and 5 eV, but rises to 106 μm² per μm³ by 5 eV. The sphere's plasmon needs ε₁ near −3.5 and a small ε₂."]}, "run_times": {"this_property": ["r²SCAN single point with independent-particle optics (12 atoms, 392 k-points, 169 bands, k·p interpolation between the k-points): 2.4 min on 4 vCPUs (Intel Xeon)."]}}